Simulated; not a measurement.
{"formula": "Mg3Ag12Zn", "space_group": "P4/mmm", "property": "electric field gradients and quadrupole couplings", "method": {"name": "r²SCAN", "program": "dft", "known_error": "In our tests on 74 crystals, 83 quadrupole couplings of various elements lay typically 10% from the measured ones, and within 25% four times in five, though small ones can be far off."}, "caution": "Some of these results are doubtful; see the notes after them.", "structure": {"cell": {"a": 4.103, "c": 16.367}, "sites": [["Mg", "1a", 0, 0, 0], ["Mg", "2g", 0, 0, 0.2528], ["Ag", "1c", 0.5, 0.5, 0], ["Ag", "1d", 0.5, 0.5, 0.5], ["Ag", "2h", 0.5, 0.5, 0.2532], ["Ag", "4i", 0, 0.5, 0.1264], ["Ag", "4i", 0, 0.5, 0.3794], ["Zn", "1b", 0, 0, 0.5]], "relaxed_in": "r²SCAN", "starting_structure": "a calculated one from the Alexandria database"}, "values": {"sites": null}, "ground_state": {"method": "r²SCAN", "program": "dft", "energy_above_hull_meV_per_atom": 8, "magnetic_order": "none"}, "notes_on_the_results": {"notes": ["The gradients are for atoms at rest. Vzz is the tensor's principal value of largest size, in 10²¹ V/m², and η its asymmetry. C_Q is the size of eQVzz/h, for ⁶⁷Zn, which has spin 5/2 and Q = +122 mb (Stone, IAEA, INDC(NDS)-0833, 2021). A site's number counts its element's sites in the structure's order. None is given as a value, since a gradient at Zn didn't settle.", "The gradient at Zn didn't settle, since its Vzz of about −0.41 changes by 0.26 on a coarser mesh of k-points.", "Vzz at other sites: Mg1 under 0.005 in size, Mg2 +0.07, Ag1 −3.45, Ag2 −2.40, Ag3 −3.38, Ag4 −3.11, Ag5 −2.92. Vzz at Mg1 is unsure, since it changes much with the k-points.", "At another element's site that isn't called unsure, a coarser mesh of k-points may change the gradient by up to a quarter, or by 0.04 × 10²¹ V/m² where it is small."]}, "run_times": {"this_property": ["r²SCAN single point with electric field gradients (16 atoms, 676 k-points): 33 s on 16 vCPUs (Intel Xeon).", "r²SCAN single point with electric field gradients (16 atoms, 324 k-points): 70 s on 4 vCPUs (Intel Xeon).", "Together these used 13 vCPU-minutes."]}}